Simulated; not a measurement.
{"formula": "Ca2AgGe", "space_group": "Fm-3m", "property": "orbital make-up of the electronic states", "method": {"name": "r²SCAN, with Löwdin's projections of the states", "program": "our DFT code", "known_error": "In our tests on 61 crystals, our DFT code and VASP agreed within 0.05 eV on a centre and 1 point on a share nine times in ten, but another choice of orbitals often changes a share by 10 to 60% of itself, and typically moves a centre by 0.1 eV, or by 0.3 for an early metal's d and 0.7 for a metal's p."}, "notes": ["Our DFT code projects the states on free atoms' orbitals, made orthogonal by Löwdin's method, and our own script averages over energy, so counts and shares are approximate.", "A shell's centre is the mean energy of the middle 80% of its filled states, over all its element's atoms, and its marks are the means around their 10% and 90% points. Its count includes its share of the bonds, so a formally empty shell has one too.", "Energies are from the Fermi level, and states are counted down to −12 eV, or −17 for Ge 4s and Ge 4p. A shell may have gaps between its marks, so its centre is a mean and needn't be a level. Weight in a distant band can pull a mark far out, and the centre too.", "Densities of states are of both spins, and are converged to about 5%, except beside narrow peaks and in dips. Those at the Fermi level are averaged over about 0.1 eV, so beside a steep edge they take in its tail.", "The rest of the states lies in shells that aren't named, such as most elements' outer s, or in no orbital, as between the atoms. Most metals' empty p shells aren't projected on, so their neighbours' counts and shares take in part of that weight.", "The empty d shell of Ca is projected on for the shares, and not for the counts.", "The d shell of Ca is wide enough to take in part of the neighbours' states, so its weight at the Fermi level can be too high."], "values": {"filled_shells": {"Ag 4d": {"electrons_per_atom": 9.9, "centre_eV": -4.88, "lower_mark_eV": -5.0, "upper_mark_eV": -4.7}, "Ge 4s": {"electrons_per_atom": 1.7, "centre_eV": -7.92, "lower_mark_eV": -8.3, "upper_mark_eV": -5.4}, "Ge 4p": {"electrons_per_atom": 4.1, "centre_eV": -1.49, "lower_mark_eV": -3.6, "upper_mark_eV": -0.5}}, "states_at_the_fermi_level_per_eV_per_atom": 0.49, "mean_states_per_eV_per_atom_in_ranges_from_the_fermi_level": {"−1.5 to 0 eV": 0.63, "−0.3 to 0 eV": 0.38, "0 to 0.3 eV": 0.33, "0 to 1.5 eV": 0.27}, "shares_at_the_fermi_level_percent": {"Ca 3d": 42, "Ge 4p": 37, "Ag 4d": 2, "Ge 4s": 1, "the rest": 17}, "states_at_the_fermi_level_per_eV_per_atom_of_its_element": {"Ca 3d": 0.42, "Ag 4d": 0.048, "Ge 4s": 0.015, "Ge 4p": 0.73}}, "structure": {"cell": {"a": 7.265}, "sites": [["Ca", "8c", 0.25, 0.25, 0.25], ["Ag", "4a", 0, 0, 0], ["Ge", "4b", 0.5, 0.5, 0.5]], "relaxed_in": "r²SCAN", "starting_structure": "a calculated one from the Alexandria database"}, "ground_state": {"method": "r²SCAN", "program": "our DFT code", "energy_above_hull_meV_per_atom": 47, "magnetic_order": "none"}, "notes_on_the_results": {"notes": ["Within 1.5 eV of the Fermi level the density of states, per eV and atom and averaged over about 0.1 eV, is highest (1.03) at −1.30 eV. It stays above half of that from −1.58 to −0.53 eV, which reaches beyond those 1.5 eV. Within 1.5 eV of the Fermi level it is lowest (0.13) at +1.05 eV."]}, "run_times": {"this_property": ["Our DFT code, r²SCAN single point with density of states, 2 runs (4 atoms, 9×9×9 k-mesh, 16×16×16 k-mesh for the density of states): 11 to 12 s each on 4 vCPUs (AMD EPYC).", "Of these, the runs added for the analysis of the shells (methods run: r²SCAN) used 48 vCPU-seconds.", "Of these, the runs added for the analysis of the Fermi level (methods run: r²SCAN) used 44 vCPU-seconds.", "A calculation may also rest on runs that weren't added for it."]}}